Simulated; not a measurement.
{"formula": "Sr3Au2In9", "space_group": "Immm", "property": "plasma frequency and Fermi velocity", "method": {"name": "r²SCAN", "program": "The DFT code and BoltzTraP2 26.3.1", "known_error": "In our tests on 28 metals, its plasma frequencies missed the measured ones by 13% in the median and were mostly too high, most of all in the magnets Fe and FeSn, at 1.7 and 2.6 times the measured."}, "notes": ["BoltzTraP2 interpolated the bands from 2106 irreducible k-points. The sums over the Fermi surface are at 300 K, without spin–orbit coupling. The plasma frequency is Drude's, unscreened. All electrons are taken to have one mean free path λ, which isn't calculated. Correlations that make electrons heavier are left out."], "structure": {"cell": {"a": 4.801, "b": 11.097, "c": 13.819}, "sites": [["Sr", "2a", 0, 0, 0], ["Sr", "4i", 0, 0, 0.3123], ["Au", "4h", 0, 0.1979, 0.5], ["In", "2d", 0.5, 0, 0.5], ["In", "8l", 0, 0.2821, 0.135], ["In", "8l", 0, 0.3681, 0.3432]], "relaxed_in": "r²SCAN", "starting_structure": "a calculated one from the Alexandria database"}, "values": {"plasma_frequency_eV": 3.87, "rms_fermi_velocity_1e5_m_per_s": 6.77, "resistivity_times_mean_free_path_1e-16_ohm_m2": 23.4, "lowest_plasma_frequency_eV": 3.54, "highest_plasma_frequency_eV": 4.31, "resistivity_times_mean_free_path_along_best_axis_1e-16_ohm_m2": 19.3, "resistivity_times_mean_free_path_along_worst_axis_1e-16_ohm_m2": 27.5}, "ground_state": {"method": "r²SCAN", "program": "dft", "energy_above_hull_meV_per_atom": 50, "magnetic_order": "none"}, "notes_on_the_results": {"notes": ["The plasma frequency is 4.31 eV along a, 3.71 along b and 3.54 along c, with a root mean square of 3.87. On their own k-mesh, these sums have 0.33 states per eV and atom at the Fermi level.", "The resistivity times λ is 19.3 × 10⁻¹⁶ Ω m² along a, 25.0 along b and 27.5 along c, with a harmonic mean of 23.4."]}, "run_times": {"this_property": ["r²SCAN single point with band energies, 10 runs (14 atoms, 135 k-points): from 11 s (bands at 54 k-points) to 56 s (bands at 1,053 k-points) on 16 vCPUs (AMD EPYC), summing to 6.4 min.", "BoltzTraP2, band interpolation and Boltzmann transport, 5 runs (14 atoms): from 4 s (6 bands, 54 irreducible k-points) to 26 s (7 bands, 2,106 irreducible k-points) on 4 vCPUs (AMD EPYC), summing to 47 s.", "Together these used 1.8 vCPU-hours."]}}